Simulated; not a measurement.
{"formula": "FeCoSb4", "space_group": "P2/m", "property": "relaxed structure and formation energy", "method": {"name": "r²SCAN", "program": "dft", "known_error": "On magnetic metals in our tests, it missed measured formation enthalpies by 0.08 eV per atom and volumes by 2% on average. Its competing phases and elements may have used any of our builds. Put on one zero, their energies agreed within 0.13 meV per atom in nine of ten, but about one magnetic run in fifty ended in another state."}, "notes": ["A learned potential took the relaxation's first steps, and DFT finished it. No distortion of lower symmetry was looked for, except any that an order of spins or orbitals brings, so the crystal may be unstable against one.", "The values with spin–orbit coupling rest on a further run, with no atom moved and the spins started along c. All the others leave it out.", "The hull is built from a list of measured and predicted phases of these elements, in the same method. Most of those were relaxed by a learned potential and then loosely by DFT, which in a few left the potential's cell as it was.", "In our tests the cohesive energies of 22 transition metals missed by 0.4 eV per atom on average, and a compound carries its elements' errors in proportion.", "The states at the Fermi level are averaged over about 0.1 eV.", "A label such as Sb1 counts that element's sites, in the structure's order.", "Our list of phases has no other structure of this formula, so none was compared.", "The relaxed crystal is itself among the listed phases, one from the Materials Project.", "r²SCAN puts the magnetic metals Cr, Fe and Co too low in energy beside many of their compounds, so one that has been made can seem unstable, most of all where that element is among its competing phases. In our tests, the formation energies of CoSb, Co₂P, Zr₂Co, HfCo₂, FeGe, FeSi and Cr₃Si lay about 0.1 to 0.2 eV per atom above measured ones, but those of Pt's alloys with Cr or Fe (CrPt₃, FePt, FePt₃ and Fe₃Pt) lay about as far below.", "r²SCAN can give a metal moments that are too large, or that the real one lacks, and can choose the wrong order."], "caution": "Some of these results are doubtful; see the notes after them.", "structure": {"cell": {"a": 5.694, "b": 3.302, "c": 6.492, "beta": 90.18}, "sites": [["Fe", "1a", 0, 0, 0], ["Co", "1h", 0.5, 0.5, 0.5], ["Sb", "2m", 0.1925, 0, 0.3555], ["Sb", "2n", 0.3043, 0.5, 0.8588]], "relaxed_in": "r²SCAN", "before_relaxation": {"source": "a calculated one from the Materials Project", "space_group": "P2/m", "cell": {"a": 5.742, "b": 3.271, "c": 6.474, "beta": 90.14}, "sites": [["Fe", "1a", 0, 0, 0], ["Co", "1h", 0.5, 0.5, 0.5], ["Sb", "2m", 0.1951, 0, 0.3545], ["Sb", "2n", 0.3045, 0.5, 0.8562]]}}, "values": {"formation_energy_eV_per_atom": -0.001, "energy_above_hull_meV_per_atom": 94, "cohesive_energy_eV_per_atom": 3.26, "band_gap_eV": 0.0, "states_at_fermi_level_per_eV_per_atom": 0.2, "unenhanced_sommerfeld_coefficient_mJ_per_K2_per_mol_of_atoms": 0.48, "density_g_per_cm3": 8.19, "volume_Å3_per_atom": 20.34, "magnetic_order": "ferrimagnetic", "kind_of_order_is_decided_in_this_method": false, "net_moment_μB_per_formula_unit": 0.13, "formation_energy_with_spin_orbit_eV_per_atom": 0.002, "band_gap_with_spin_orbit_eV": 0.0, "states_at_fermi_level_with_spin_orbit_per_eV_per_atom": 0.2, "dimensions_of_bonding": 3, "is_polar": false, "nearest_neighbours_Å": {"Fe–Sb": 2.55, "Co–Sb": 2.58}, "neighbours": {"Fe": "6 Sb (2 at 2.55 and 4 at 2.56 Å) [octahedron, angles 80 to 100°]", "Co": "6 Sb (4 at 2.58 and 2 at 2.59 Å) [octahedron, angles 80 to 100°]", "Sb1": "1 Fe at 2.55 Å, 2 Co at 2.58 Å and 1 Sb at 2.89 Å", "Sb2": "2 Fe at 2.56 Å, 1 Co at 2.59 Å and 1 Sb at 2.88 Å"}, "shortest_distances_of_other_pairs_Å": {"Fe–Fe": 3.3, "Co–Co": 3.3}, "lowest_mixture_of_other_formulas": [{"formula": "CoSb3", "space_group": "Im-3", "share_of_atoms": 0.667, "formation_energy_eV_per_atom": -0.142, "structure_is_from": "the Materials Project"}, {"formula": "Fe", "share_of_atoms": 0.167}, {"formula": "Sb", "share_of_atoms": 0.167}], "energy_above_that_mixture_meV_per_atom": 94}, "notes_on_the_results": {"notes": ["Another order lies about as low in the rougher runs, and the net moment is small, so the kind of order isn't decided.", "The formation energy is relative to ferromagnetic bcc Fe, ferromagnetic fcc Co (lower in r²SCAN than its usual form) and rhombohedral Sb."]}, "run_times": {"relaxation_and_ground_state": ["r²SCAN single point, 24 runs: from 7 s (6 atoms, 72 k-points, spin-polarised) to 2.6 min (12 atoms, 180 k-points, spin-polarised, light settings) on 4 vCPUs, summing to 17 min.", "r²SCAN single point, 6 runs (spin-polarised, light settings): from 3 s (12 atoms, 160 k-points) to 5 s (24 atoms, 105 k-points) on one H100 GPU, summing to 22 s.", "r²SCAN single point, 3 runs (spin-polarised, light settings): from 6 s (12 atoms, 180 k-points) to 56 s (24 atoms, 96 k-points) on 16 vCPUs, summing to 91 s.", "r²SCAN relaxation, 3 runs (spin-polarised): from 4 s (6 atoms, 320 k-points, 6 steps) to 5 s (6 atoms, 280 k-points, 7 steps) on one H100 GPU, summing to 14 s.", "r²SCAN relaxation, 4 runs (12 atoms, spin-polarised): from 33 s (144 k-points, 8 steps) to 88 s (160 k-points, 7 steps) on 16 vCPUs, summing to 4.3 min.", "r²SCAN relaxation, 2 runs (6 atoms, spin-polarised): 23 s (320 k-points, 6 steps) and 38 s (280 k-points, 9 steps) on 4 vCPUs.", "r²SCAN single point with band energies (6 atoms, 720 k-points, bands at 452 k-points, spin-polarised): 18 s on 16 vCPUs (AMD EPYC).", "r²SCAN single point with density of states (6 atoms, 180 k-points, 1,440-point k-mesh for the density of states, spin-polarised): 22 s on 4 vCPUs (AMD EPYC).", "r²SCAN+SOC single point with density of states (6 atoms, 180 k-points, 1,440-point k-mesh for the density of states): 3.0 min on 16 vCPUs (Intel Xeon).", "Together these used 3.7 vCPU-hours and 35 s of an H100."]}}